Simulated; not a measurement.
{"formula": "La6Rh4Pd", "space_group": "I-42m", "property": "relaxed structure and formation energy", "method": {"name": "r²SCAN", "program": "dft", "known_error": "On alloys and other crystals with few anions or none in our tests, it missed measured formation enthalpies by 0.05 eV per atom and volumes by 1.5% on average. Its competing phases and elements may have used any of our builds. Put on one zero, their energies agreed within 0.13 meV per atom in nine of ten, but about one magnetic run in fifty ended in another state."}, "notes": ["The hull is built from a list of measured and predicted phases of these elements, in the same method. Most of those were relaxed by a learned potential and then loosely by DFT, which in a few left the potential's cell as it was.", "In our tests the cohesive energies of 22 transition metals missed by 0.4 eV per atom on average, and a compound carries its elements' errors in proportion.", "The states at the Fermi level are averaged over about 0.1 eV.", "A label such as La1 counts that element's sites, in the structure's order.", "The formation energy is relative to double hcp La, fcc Rh and fcc Pd (ferromagnetic in r²SCAN, unlike the real metal; the moments lower that metal by about 10 meV per Pd atom).", "Our list of phases has no other structure of this formula, so none was compared."], "values": {"formation_energy_eV_per_atom": -0.684, "energy_above_hull_meV_per_atom": 88, "cohesive_energy_eV_per_atom": 5.18, "band_gap_eV": 0.0, "states_at_fermi_level_per_eV_per_atom": 0.59, "unenhanced_sommerfeld_coefficient_mJ_per_K2_per_mol_of_atoms": 1.39, "density_g_per_cm3": 7.97, "volume_Å3_per_atom": 25.58, "magnetic_order": "none", "dimensions_of_bonding": 3, "is_polar": false, "nearest_neighbours_Å": {"La–Pd": 2.91, "La–Rh": 2.94}, "neighbours": {"La1": "2 Pd at 2.91 Å, 4 Rh at 3.12 Å and 4 La at 3.60 Å", "La2": "5 Rh (2 at 2.94 and 3 at 3.03 Å), 7 La (2 at 3.60, 4 at 3.78 and 1 at 3.84 Å) and 1 Pd at 3.68 Å", "Rh": "7 La (2 at 2.94, 3 at 3.03 and 2 at 3.12 Å) and 1 Pd at 2.98 Å", "Pd": "4 La at 2.91 Å and 4 Rh at 2.98 Å"}, "shortest_distances_of_other_pairs_Å": {"Rh–Rh": 3.7}, "lowest_mixture_of_other_formulas": [{"formula": "La4Rh3", "space_group": "I-43d", "share_of_atoms": 0.636, "formation_energy_eV_per_atom": -0.736, "structure_is_from": "the Materials Project"}, {"formula": "La2RhPd", "space_group": "C2/m", "share_of_atoms": 0.364, "formation_energy_eV_per_atom": -0.835, "structure_is_by_analogy": true}], "energy_above_that_mixture_meV_per_atom": 88}, "structure": {"cell": {"a": 5.818, "c": 16.627}, "sites": [["La", "4c", 0, 0.5, 0], ["La", "8i", 0.2334, 0.2334, 0.3225], ["Rh", "8i", 0.225, 0.225, 0.1405], ["Pd", "2a", 0, 0, 0]], "relaxed_in": "r²SCAN", "before_relaxation": {"source": "a calculated one from the Alexandria database", "space_group": "I-42m", "cell": {"a": 5.842, "c": 16.707}, "sites": [["La", "4c", 0, 0.5, 0], ["La", "8i", 0.2385, 0.2385, 0.3221], ["Rh", "8i", 0.2339, 0.2339, 0.1401], ["Pd", "2a", 0, 0, 0]]}}, "notes_on_the_results": {"notes": ["DFT reaches this structure both by itself and after a learned potential has taken the relaxation's first steps. No distortion of lower symmetry was looked for, except any that an order of spins or orbitals brings, so the crystal may be unstable against one.", "No lower state came from starting with parallel spins."]}, "run_times": {"relaxation_and_ground_state": ["The learned potential PET-MAD, first guess at the structure, which DFT may not use (11 atoms): 11 s on 4 vCPUs (AMD EPYC).", "r²SCAN single point, 6 runs (11 atoms): from 23 s (147 k-points, light settings) to 51 s (147 k-points, spin-polarised, light settings) on 4 vCPUs (Intel Xeon), summing to 4.0 min.", "r²SCAN relaxation (11 atoms, 147 k-points, 7 steps): 31 s on 16 vCPUs (Intel Xeon).", "r²SCAN relaxation (11 atoms, 75 k-points, 3 steps): 33 s on 4 vCPUs (Intel Xeon).", "r²SCAN single point with band energies (11 atoms, 147 k-points, bands at 87 k-points): 17 s on 16 vCPUs (AMD EPYC).", "Together these used 32 vCPU-minutes."]}}